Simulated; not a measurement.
{"formula": "Ca2Pd4GaSn3", "space_group": "P-4m2", "property": "Mössbauer parameters", "of": {"nucleus": "119Sn"}, "method": {"name": "r²SCAN", "program": "dft", "known_error": "In our tests its isomer shifts missed 27 measured ones by 0.12 mm/s on average, and its splittings were typically a quarter off, and too large for tin(II)."}, "notes": ["The parameters are for atoms at rest. Velocities are for the γ ray of 23.87 keV. The splitting has the sign of eQVzz, for the excited level's tabulated quadrupole moment Q of −132 mb (Stone, IAEA, INDC(NDS)-0833, 2021). A site's number counts its element's sites in the structure's order.", "The isomer shift is against CaSnO₃ or SnO₂, from the density at the nucleus by a straight line that is fitted to the measured shifts of 27 sites. How well it ranks similar crystals hasn't been tested.", "Spin–orbit coupling is left out, which can move the gradients at and beside Sn. In our tests it moved some heavy elements' by next to nothing, and Bi's in Bi₂Se₃ by over half."], "structure": {"cell": {"a": 4.421, "c": 10.961}, "sites": [["Ca", "2g", 0, 0.5, 0.2535], ["Pd", "1a", 0, 0, 0], ["Pd", "1b", 0.5, 0.5, 0], ["Pd", "2g", 0, 0.5, 0.6291], ["Ga", "1c", 0.5, 0.5, 0.5], ["Sn", "1d", 0, 0, 0.5], ["Sn", "2g", 0, 0.5, 0.8677]], "relaxed_in": "r²SCAN", "starting_structure": "a guess, made by putting other elements into a known structure and scaling its cell"}, "values": {"sites": {"Sn1": {"isomer_shift_mm_per_s": 1.74, "quadrupole_splitting_mm_per_s": 0.78, "Vzz_1e21_V_per_m2": -9.43, "asymmetry": 0, "Vzz_axis": "along c"}, "Sn2": {"isomer_shift_mm_per_s": 1.8, "quadrupole_splitting_mm_per_s": 0.18, "Vzz_1e21_V_per_m2": -2.16, "asymmetry": 0.22, "Vzz_axis": "along c (towards a neighbouring Pd)"}}, "mean_isomer_shift_mm_per_s": 1.78}, "ground_state": {"method": "r²SCAN", "program": "dft", "energy_above_hull_meV_per_atom": 41, "magnetic_order": "none"}, "notes_on_the_results": {"notes": ["At Sn2, a coarser mesh of k-points changes the quadrupole splitting by 0.02 mm/s.", "By Löwdin's projections, Sn1's valence shell holds 1.33 s and 2.80 p electrons, of which the p orbital along the axis of Vzz holds 1.07 electrons, and the two across it 0.86 each on average; Sn2's valence shell holds 1.43 s and 2.92 p electrons, of which the p orbital along the axis of Vzz holds 0.96 electrons, and the two across it 0.98 each on average. These counts move charge from anions to cations, so they compare only between sites with like neighbours, and to about 0.03 electron. In our tests such counts followed large changes of a gradient, but not always those of about 10%. In a few test crystals an s electron was worth about +3.6 mm/s of shift, and a p electron −0.4."]}, "run_times": {"this_property": ["r²SCAN single point with electric field gradients (10 atoms, 1,960 k-points): 23 s on 16 vCPUs (AMD EPYC).", "r²SCAN single point with electric field gradients (10 atoms, 800 k-points): 48 s on 4 vCPUs (AMD EPYC).", "r²SCAN single point (10 atoms, 384 k-points): 42 s on 4 vCPUs (AMD EPYC).", "Together these used 12 vCPU-minutes."]}}